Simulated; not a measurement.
{"formula": "Cu3AsS4", "space_group": "Pmn2_1", "property": "point defect", "of": {"defect": "As on Cu's site", "site": ["Cu", "2a", 0, 0.1595, 0]}, "method": {"name": "HSE06 supercell at one k-point, with the atoms held where r²SCAN left them after a search in PBEsol, and corrected for its size", "program": "VASP 6.6.1, with our DFT code for the band gap and the permittivities, and pydefect 0.10.1 for the correction", "known_error": "This sort of defect wasn't checked systematically, but donors' levels deeper than 0.1 eV were 0.3 eV from measured ones on average, and anion vacancies' 0.5 eV."}, "notes": ["VASP then ran HSE06 on one of the defect's structures and on the perfect cell, with the atoms held. Those are the states that were stable in r²SCAN or might become so, and the hybrid hasn't tested any other charge. The valence-band top is the perfect cell's highest level, moved by r²SCAN's step from its k-point to the true top, and the gap of 0.9 eV is HSE06's by our DFT code.", "Only the nearest neighbours are listed, so longer bonds may be left out.", "The remaining notes are on the crystal's structure and ground state.", "r²SCAN puts Cu's and Ag's filled d levels too high, so such a compound's gap is typically 0.6 to 1.1 eV too narrow, and can close."], "caution": "Some of these results are doubtful; see the notes after them.", "values": {"host_band_gap_eV": 0.94, "stable_charges": [0], "further_charges_may_be_stable": true, "transition_levels": []}, "structure": {"cell": {"a": 7.373, "b": 6.407, "c": 6.127}, "sites": [["Cu", "2a", 0, 0.1595, 0], ["Cu", "4b", 0.2494, 0.3285, 0.5047], ["As", "2a", 0, 0.83, 0.498], ["S", "2a", 0, 0.1575, 0.3719], ["S", "2a", 0, 0.8268, 0.8646], ["S", "4b", 0.2489, 0.6626, 0.3747]], "relaxed_in": "r²SCAN", "starting_structure": "a measured one from the Crystallography Open Database"}, "ground_state": {"method": "r²SCAN", "program": "our DFT code", "energy_above_hull_meV_per_atom": 24, "magnetic_order": "none"}, "notes_on_the_results": {"notes": ["Charges from +4 to 0 were calculated, in a supercell of 64 atoms whose images lie 11.5 Å apart. There, at one mean-value k-point, away from Γ, VASP relaxed 14 defect structures with PBEsol, and then, with r²SCAN, the best at each charge that the defect held. A relaxation stops, often at its first step in the second functional, once it is predicted to gain under 4 meV more in the first or 8 meV in the second, and that gain is counted. One that runs out of steps may have up to 50 meV left. The size correction (after Kumagai and Oba) uses a static permittivity of 13.2 to 14.4 by axis, from our DFT code's perturbation theory with r²SCAN. That functional gives this crystal a direct gap of only 0.16 eV, so the permittivity is a rough one, from a coarse k-mesh that avoids the points of high symmetry. Of two sites it is on the one that is lowest at a charge of +4, by 0.58 eV in PBEsol. Its other charges were started only there, and on another site its levels may differ.", "The defect is neutral at every Fermi level, with no level found in the gap. No positive state was found to be stable in the gap. No negative state was found to be stable in the gap.", "Counting from the valence-band top, the study from r²SCAN's energies, in the same gap, has no level in the gap.", "At a charge of 0, it has 3 S at 2.13 to 2.49 Å, where Cu had 4 S at 2.28 to 2.31 Å (of which 1 S is now 2.77 Å away), and lies 0.7 Å off the site, and one S atom has moved 0.7 Å off its site.", "At a charge of 0, HSE06 leaves a force of 1.0 eV/Å, net of any in the perfect cell, on an atom, so that state might gain up to some tenths of an eV by relaxing.", "No run was made at a negative charge, since the search stops where PBEsol shows no level of the defect's own for more electrons, so such a state isn't ruled out.", "Another form of this crystal is 2 meV per atom lower, so this one may be unstable to a distortion that this supercell can't hold."]}, "run_times": {"this_property": ["Our DFT code, r²SCAN single point (16 atoms, 36 k-points): 14 s on 4 vCPUs (AMD EPYC).", "Our DFT code, HSE06 single point with band energies, 2 runs (16 atoms, 54 k-points): 2.5 min (bands at 2 k-points) and 2.8 min (bands at 4 k-points) on 16 vCPUs (AMD EPYC).", "Our DFT code, HSE06 single point (16 atoms, 54 k-points): 87 s on 16 vCPUs (AMD EPYC).", "Our DFT code, r²SCAN single point with band energies (16 atoms, 64 k-points, bands at 4 k-points): 14 s on 4 vCPUs (AMD EPYC).", "Our DFT code, r²SCAN DFPT permittivity and Born charges with their ground state (16 atoms, 36 k-points): 4.2 min on 16 vCPUs (AMD EPYC).", "Our DFT code, r²SCAN DFPT Γ-point phonons with their ground state (16 atoms, 36 k-points): 45 min on 16 vCPUs (AMD EPYC).", "pydefect, finite-size charge corrections, 9 runs: 2 to 3 s each on 4 vCPUs (AMD EPYC), summing to 20 s.", "Its runs, timed or not, include those on the perfect crystal, and the semilocal search for the defect's structures."]}}